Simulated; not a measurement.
{"formula": "CsCe2S4", "space_group": "Pnma", "property": "electric field gradients and quadrupole couplings", "method": {"name": "r²SCAN+rVV10", "program": "dft", "known_error": "In our tests on 74 crystals, none a known magnet or with a U, 83 quadrupole couplings lay typically 10% from the measured ones, but small ones can be far off, and in four salts with nearly degenerate d orbitals Fe's Mössbauer splittings were mostly 1.6 to 3 times too large."}, "notes": ["The gradients are for atoms at rest. Vzz is the tensor's principal value of largest size. A coupling is the size of eQVzz/h, for the isotope's tabulated quadrupole moment Q (Stone, IAEA, INDC(NDS)-0833, 2021). A site's number counts its element's sites in the structure's order.", "Spin–orbit coupling is left out, which can move the gradients at and beside Ce. In our tests it moved some heavy elements' by next to nothing, and Bi's in Bi₂Se₃ by over half.", "The gradients are those of the magnetic state, whose order, uneven filling of the orbitals or slight distortion can give a site a gradient or an asymmetry that the structure's symmetry forbids. Where it makes a site's atoms differ, the largest is given. An NQR line leaves out the hyperfine field of that order, which would split it.", "The remaining notes are on the crystal's structure and ground state.", "r²SCAN leaves the 4f electron of trivalent Ce at the Fermi level, which can make an insulator a metal. A partly filled 4f shell has several states in r²SCAN, and a calculation can end in one that is up to 0.1 eV per atom above the lowest.", "r²SCAN+rVV10 can give a metal moments that are too large, or that the real one lacks, and can choose the wrong order."], "caution": "Some of these results are doubtful; see the notes after them.", "values": {"sites": {"Cs": {"Vzz_1e21_V_per_m2": -6.09, "asymmetry": 0.91, "isotope": "133Cs", "quadrupole_coupling_size_MHz": 0.505, "highest_NQR_line_MHz": 0.099}, "Ce1": {"Vzz_1e21_V_per_m2": null}, "Ce2": {"Vzz_1e21_V_per_m2": null}, "S1": {"Vzz_1e21_V_per_m2": -0.72, "asymmetry": 0.06, "Vzz_axis": "at 17° to its shortest bond (to Ce)", "isotope": "33S", "quadrupole_coupling_size_MHz": 1.21, "highest_NQR_line_MHz": 0.605}, "S2": {"Vzz_1e21_V_per_m2": -0.42, "asymmetry": 0.15, "Vzz_axis": "along b", "isotope": "33S", "quadrupole_coupling_size_MHz": 0.702, "highest_NQR_line_MHz": 0.352}, "S3": {"Vzz_1e21_V_per_m2": 0.19, "asymmetry": 0.34, "Vzz_axis": "at 40° to its shortest bond (to Ce)", "isotope": "33S", "quadrupole_coupling_size_MHz": 0.311, "highest_NQR_line_MHz": 0.159}, "S4": {"Vzz_1e21_V_per_m2": 0.85, "asymmetry": 0.07, "Vzz_axis": "towards a neighbouring Ce", "isotope": "33S", "quadrupole_coupling_size_MHz": 1.43, "highest_NQR_line_MHz": 0.718}}}, "structure": {"cell": {"a": 12.938, "b": 4.188, "c": 14.911}, "sites": [["Cs", "4c", 0.2458, 0.25, 0.1582], ["Ce", "4c", 0.0723, 0.25, 0.3926], ["Ce", "4c", 0.0754, 0.25, 0.8951], ["S", "4c", 0.0646, 0.25, 0.576], ["S", "4c", 0.2894, 0.25, 0.8556], ["S", "4c", 0.3884, 0.25, 0.5134], ["S", "4c", 0.4817, 0.25, 0.2824]], "relaxed_in": "r²SCAN+rVV10", "starting_structure": "a guess, made by putting other elements into another crystal's structure, and relaxing or resizing it with learned potentials"}, "ground_state": {"method": "r²SCAN+rVV10", "program": "dft", "energy_above_hull_meV_per_atom": 16, "magnetic_order": "antiferromagnetic"}, "notes_on_the_results": {"notes": ["In 10²¹ V/m², Vzz comes out as +5.59 (asymmetry 0.83) at Ce1 and −5.1 (asymmetry 0.06) at Ce2. That isn't given as a value, since the f shell may be partly filled, and this calculation can't be relied on for which of its orbitals are filled.", "By Löwdin's projections, S1's p orbital along the axis of Vzz holds 1.54 electrons, and the two across it 1.54 each on average; S2's p orbital along the axis of Vzz holds 1.57 electrons, and the two across it 1.57 each on average; S4's p orbital along the axis of Vzz holds 1.52 electrons, and the two across it 1.58 each on average. These counts move charge from anions to cations, so they compare only between sites with like neighbours, and to about 0.03 electron. In our tests an imbalance of under 0.2 electron followed the gradient poorly.", "At Cs, a coarser mesh of k-points may change the gradient by up to a quarter, or by 0.04 × 10²¹ V/m² where it is small.", "Where the asymmetry is near 1, Vzz's sign and axis say little.", "The remaining notes are on the crystal's structure and ground state.", "The ground state's Fermi level lies less than 0.1 eV above a gap of about 1.0 eV, with 8 electrons between them for every 56 atoms, and less than 0.1 eV below a gap of about 0.6 eV, with 8 holes between them for every 56 atoms."]}, "run_times": {"this_property": ["r²SCAN+rVV10 single point with electric field gradients, 2 runs (56 atoms, spin-polarised): 23 min (48 k-points) and 74 min (72 k-points) on 16 vCPUs (Intel Xeon).", "r²SCAN+rVV10 single point (56 atoms, 60 k-points, spin-polarised): 51 min on 16 vCPUs (Intel Xeon).", "Together these used 39 vCPU-hours."]}}